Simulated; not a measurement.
{"series": "XPS lines: the O vacancy in a stack of amorphous HfO₂ on monolayer WSe₂, by its depth at interface 2, monolayer WSe₂ over amorphous HfO₂", "what_changes": "its depth. The atom with the hole differs too, as each member says", "about": "These values are gathered from the members' own records, and the series may have further members that aren't given here. A pair of members is compared in the methods that have both. The methods disagree on it if two put it in opposite orders, each by more than any stated margin, and it's otherwise too close to tell if one is within that margin. Signs are counted likewise. A percentage is null where the mean size is within the margin. Agreement between methods doesn't show that they're right.", "quantities": [{"quantity": "the change that the defect makes in an atom's Hf 4f binding energy, in eV, with the defect in charge 0", "methods_and_checks": ["XPS binding energies by ΔSCF in VASP 6.6.1, with plane waves to 420 eV and PAW potentials, in the screened hybrid HSE06, the meta-GGA r²SCAN and the GGA PBEsol, each self-consistent. A binding energy is the total energy with one core electron taken from one atom, less the ground state's, with the atoms held. The valence electrons relax about the hole. The hole is spherical and has no spin, and the other core electrons are frozen, so there are no multiplets, spin–orbit splittings, satellites or widths. The structures were relaxed beforehand in our DFT code's HSE06 with D3(BJ). The runs have the one k-point (¼, ¼, ¼). The electron leaves the cell, and the hole's periodic images are removed by this study's own solution of Komsa and Pasquarello's model, with the layers' calculated optical permittivities. That leaves a lone hole at its nearest interface, with the thick layer on each side going on for ever, and with any layer of under 8.5 Å between them as it is. No layer has free carriers. That model has 0.9 Å of vacuum on each side of the monolayer, which best fitted the calculated potential about holes in such stacks. The defect has the lowest form that a search found near its site, from starts that were built by rule or proposed by learned potentials. It's named as it was built, and its bonds show what it became. Only a few of the added and near atoms have a hole. Most near ones were picked for a bond to an added atom or for the largest change of their potential in our DFT code, so they aren't typical. Each charge has the spin that a search for lower electronic states found in our DFT code, and keeps it with the hole. Of the charges that stayed at the defect, those given are up to three that HSE06 has lowest as the Fermi level crosses the gap of monolayer WSe₂, with the one at its top, and the neutral one of a bare O vacancy. None under −4 was tried, and those over +4 only for some impurities and added protons. The defect's own images are removed by that model too, with static permittivities, and its cell is lined up with the clean stack at the far atoms. Each binding energy is calculated as a difference from the same line in a gas. A shift uses no measured value. The valence edge of monolayer WSe₂ is the lone sheet's, at the layer's middle in the clean stack, in each functional's own bands, and a crystal's includes spin–orbit coupling. Its distance from this cell's last filled level is our DFT code's, with r²SCAN's for PBEsol. A measurement from the Fermi level is higher by that level's height over the edge. Against measurements, this study's HSE06 values (r²SCAN's at metals) were off on average by 0.32 eV (28.4%) in 55 shifts of atoms at interfaces or defects (with the right sign in 50 of the 51 of 0.3 eV or more), 0.33 eV (12.1%) in 16 shifts between layers (with the right sign in 16 of the 16 of 0.3 eV or more) and 0.42 eV (42% of a typical shift of 1 eV) in 38 lines counted from another element's or from a metal's Fermi level. Our marks are 25% with nine right signs in ten for each of the first two groups, and 0.5 eV for the third. By those, the first misses. Without GeO₂'s values, whose miss led us to change Ge's PAW file, the first group was 0.29 eV (26.6%) off, and the first misses. 49 more measured values have no calculated one. A measured peak's assignment to a bonding is itself often inferred, and some were measured on another shell, as Ga's and Ge's 3d. As a test of the frozen core, HSE06's shifts between gas molecules were set against all-electron ΔSCF in PySCF: Hf 4f was, on average over 3 shifts, 0.29 eV (21%) too large. Each value is one atom's, in one small model, and atoms of one bonding differ by a few tenths of an eV in a glass. The core is frozen but for the hole."], "members": [{"member": "a vacancy of O (built at O179), 6.4 Å into the amorphous HfO₂ from interface 2: Hf98, 2.0 Å from the defect's centre, with bonds to five O", "HSE06": -0.42, "r²SCAN": -0.43, "PBEsol": -0.35}, {"member": "a vacancy of O (built at O144), 4.2 Å into the amorphous HfO₂ from interface 2: Hf65, 1.9 Å from the defect's centre, with bonds to six O", "r²SCAN": -0.53, "PBEsol": -0.42}, {"member": "a vacancy of O (built at O125), 1.5 Å into the amorphous HfO₂ from interface 2: Hf65, 2.0 Å from the defect's centre, with bonds to five O", "PBEsol": -0.4}]}, {"quantity": "the change that the defect makes in an atom's Hf 4f binding energy, in eV, with the defect in charge +2", "methods_and_checks": ["XPS binding energies by ΔSCF in VASP 6.6.1, with plane waves to 420 eV and PAW potentials, in the screened hybrid HSE06, the meta-GGA r²SCAN and the GGA PBEsol, each self-consistent. A binding energy is the total energy with one core electron taken from one atom, less the ground state's, with the atoms held. The valence electrons relax about the hole. The hole is spherical and has no spin, and the other core electrons are frozen, so there are no multiplets, spin–orbit splittings, satellites or widths. The structures were relaxed beforehand in our DFT code's HSE06 with D3(BJ). The runs have the one k-point (¼, ¼, ¼). The electron leaves the cell, and the hole's periodic images are removed by this study's own solution of Komsa and Pasquarello's model, with the layers' calculated optical permittivities. That leaves a lone hole at its nearest interface, with the thick layer on each side going on for ever, and with any layer of under 8.5 Å between them as it is. No layer has free carriers. That model has 0.9 Å of vacuum on each side of the monolayer, which best fitted the calculated potential about holes in such stacks. The defect has the lowest form that a search found near its site, from starts that were built by rule or proposed by learned potentials. It's named as it was built, and its bonds show what it became. Only a few of the added and near atoms have a hole. Most near ones were picked for a bond to an added atom or for the largest change of their potential in our DFT code, so they aren't typical. Each charge has the spin that a search for lower electronic states found in our DFT code, and keeps it with the hole. Of the charges that stayed at the defect, those given are up to three that HSE06 has lowest as the Fermi level crosses the gap of monolayer WSe₂, with the one at its top, and the neutral one of a bare O vacancy. None under −4 was tried, and those over +4 only for some impurities and added protons. The defect's own images are removed by that model too, with static permittivities, and its cell is lined up with the clean stack at the far atoms. Each binding energy is calculated as a difference from the same line in a gas. A shift uses no measured value. The valence edge of monolayer WSe₂ is the lone sheet's, at the layer's middle in the clean stack, in each functional's own bands, and a crystal's includes spin–orbit coupling. Its distance from this cell's last filled level is our DFT code's, with r²SCAN's for PBEsol. A measurement from the Fermi level is higher by that level's height over the edge. Against measurements, this study's HSE06 values (r²SCAN's at metals) were off on average by 0.32 eV (28.4%) in 55 shifts of atoms at interfaces or defects (with the right sign in 50 of the 51 of 0.3 eV or more), 0.33 eV (12.1%) in 16 shifts between layers (with the right sign in 16 of the 16 of 0.3 eV or more) and 0.42 eV (42% of a typical shift of 1 eV) in 38 lines counted from another element's or from a metal's Fermi level. Our marks are 25% with nine right signs in ten for each of the first two groups, and 0.5 eV for the third. By those, the first misses. Without GeO₂'s values, whose miss led us to change Ge's PAW file, the first group was 0.29 eV (26.6%) off, and the first misses. 49 more measured values have no calculated one. A measured peak's assignment to a bonding is itself often inferred, and some were measured on another shell, as Ga's and Ge's 3d. As a test of the frozen core, HSE06's shifts between gas molecules were set against all-electron ΔSCF in PySCF: Hf 4f was, on average over 3 shifts, 0.29 eV (21%) too large. Each value is one atom's, in one small model, and atoms of one bonding differ by a few tenths of an eV in a glass. The core is frozen but for the hole."], "members": [{"member": "a vacancy of O (built at O179), 6.4 Å into the amorphous HfO₂ from interface 2: Hf98, 2.2 Å from the defect's centre, with bonds to six O", "note": "With the defect in charge +2, the defect has rebonded, and left the site at which it was built; O137 lies 2.1 Å from its own site in the clean stack; O169 lies 2.4 Å from its own site in the clean stack; O169 has moved onto the site of O179; 10 bonds beyond the defect's own atoms have formed or broken, so the changes include a rearrangement of the stack.", "PBEsol": 0.5}, {"member": "a vacancy of O (built at O144), 4.2 Å into the amorphous HfO₂ from interface 2: Hf65, 2.2 Å from the defect's centre, with bonds to five O", "note": "With the defect in charge +2, O190 lies 2.2 Å from its own site in the clean stack.", "HSE06": 0.77, "r²SCAN": 0.72, "PBEsol": 0.69}, {"member": "a vacancy of O (built at O125), 1.5 Å into the amorphous HfO₂ from interface 2: Hf65, 2.4 Å from the defect's centre, with bonds to six O", "note": "With the defect in charge +2, 6 bonds beyond the defect's own atoms have formed or broken, so the changes include a rearrangement of the stack.", "PBEsol": 0.5}]}, {"quantity": "the change that the defect makes in an atom's O 1s binding energy, in eV, with the defect in charge +2", "methods_and_checks": ["XPS binding energies by ΔSCF in VASP 6.6.1, with plane waves to 420 eV and PAW potentials, in the screened hybrid HSE06, the meta-GGA r²SCAN and the GGA PBEsol, each self-consistent. A binding energy is the total energy with one core electron taken from one atom, less the ground state's, with the atoms held. The valence electrons relax about the hole. The hole is spherical and has no spin, and the other core electrons are frozen, so there are no multiplets, spin–orbit splittings, satellites or widths. The structures were relaxed beforehand in our DFT code's HSE06 with D3(BJ). The runs have the one k-point (¼, ¼, ¼). The electron leaves the cell, and the hole's periodic images are removed by this study's own solution of Komsa and Pasquarello's model, with the layers' calculated optical permittivities. That leaves a lone hole at its nearest interface, with the thick layer on each side going on for ever, and with any layer of under 8.5 Å between them as it is. No layer has free carriers. That model has 0.9 Å of vacuum on each side of the monolayer, which best fitted the calculated potential about holes in such stacks. The defect has the lowest form that a search found near its site, from starts that were built by rule or proposed by learned potentials. It's named as it was built, and its bonds show what it became. Only a few of the added and near atoms have a hole. Most near ones were picked for a bond to an added atom or for the largest change of their potential in our DFT code, so they aren't typical. Each charge has the spin that a search for lower electronic states found in our DFT code, and keeps it with the hole. Of the charges that stayed at the defect, those given are up to three that HSE06 has lowest as the Fermi level crosses the gap of monolayer WSe₂, with the one at its top, and the neutral one of a bare O vacancy. None under −4 was tried, and those over +4 only for some impurities and added protons. The defect's own images are removed by that model too, with static permittivities, and its cell is lined up with the clean stack at the far atoms. Each binding energy is calculated as a difference from the same line in a gas, and put on an absolute scale by the measured O 1s at 539.9 eV in H₂O (as given in Huang, J. Chem. Theory Comput., 20, 7990, 2024). A shift uses no measured value. The valence edge of monolayer WSe₂ is the lone sheet's, at the layer's middle in the clean stack, in each functional's own bands, and a crystal's includes spin–orbit coupling. Its distance from this cell's last filled level is our DFT code's, with r²SCAN's for PBEsol. A measurement from the Fermi level is higher by that level's height over the edge. Against measurements, this study's HSE06 values (r²SCAN's at metals) were off on average by 0.32 eV (28.4%) in 55 shifts of atoms at interfaces or defects (with the right sign in 50 of the 51 of 0.3 eV or more), 0.33 eV (12.1%) in 16 shifts between layers (with the right sign in 16 of the 16 of 0.3 eV or more) and 0.42 eV (42% of a typical shift of 1 eV) in 38 lines counted from another element's or from a metal's Fermi level. Our marks are 25% with nine right signs in ten for each of the first two groups, and 0.5 eV for the third. By those, the first misses. Without GeO₂'s values, whose miss led us to change Ge's PAW file, the first group was 0.29 eV (26.6%) off, and the first misses. 49 more measured values have no calculated one. A measured peak's assignment to a bonding is itself often inferred, and some were measured on another shell, as Ga's and Ge's 3d. Of the shifts in the first two groups, O's 12 were 0.50 eV (32.1%) off. As a test of the frozen core, HSE06's shifts between gas molecules were set against all-electron ΔSCF in PySCF: O 1s was, on average over 15 shifts, 0.02 eV (1%) off. Each value is one atom's, in one small model, and atoms of one bonding differ by a few tenths of an eV in a glass. The core is frozen but for the hole."], "members": [{"member": "a vacancy of O (built at O179), 6.4 Å into the amorphous HfO₂ from interface 2: O137, 3.1 Å from the defect's centre, with bonds to three Hf", "note": "With the defect in charge +2, the defect has rebonded, and left the site at which it was built; O137 lies 2.1 Å from its own site in the clean stack; O169 lies 2.4 Å from its own site in the clean stack; O169 has moved onto the site of O179; 10 bonds beyond the defect's own atoms have formed or broken, so the changes include a rearrangement of the stack."}, {"member": "a vacancy of O (built at O179), 6.4 Å into the amorphous HfO₂ from interface 2: O142, 3.2 Å from the defect's centre, with bonds to three Hf", "note": "With the defect in charge +2, the defect has rebonded, and left the site at which it was built; O137 lies 2.1 Å from its own site in the clean stack; O169 lies 2.4 Å from its own site in the clean stack; O169 has moved onto the site of O179; 10 bonds beyond the defect's own atoms have formed or broken, so the changes include a rearrangement of the stack."}, {"member": "a vacancy of O (built at O179), 6.4 Å into the amorphous HfO₂ from interface 2: O169, 0.2 Å from the defect's centre, with bonds to three Hf", "note": "With the defect in charge +2, the defect has rebonded, and left the site at which it was built; O137 lies 2.1 Å from its own site in the clean stack; O169 lies 2.4 Å from its own site in the clean stack; O169 has moved onto the site of O179; 10 bonds beyond the defect's own atoms have formed or broken, so the changes include a rearrangement of the stack."}, {"member": "a vacancy of O (built at O144), 4.2 Å into the amorphous HfO₂ from interface 2: O103, 2.1 Å from the defect's centre, with bonds to four Hf", "note": "With the defect in charge +2, O190 lies 2.2 Å from its own site in the clean stack.", "PBEsol": 0.6}, {"member": "a vacancy of O (built at O144), 4.2 Å into the amorphous HfO₂ from interface 2: O177, 1.9 Å from the defect's centre, with bonds to three Hf", "note": "With the defect in charge +2, O190 lies 2.2 Å from its own site in the clean stack.", "HSE06": 1.0, "r²SCAN": 0.98, "PBEsol": 0.91}, {"member": "a vacancy of O (built at O144), 4.2 Å into the amorphous HfO₂ from interface 2: O190, 1.1 Å from the defect's centre, with bonds to three Hf", "note": "With the defect in charge +2, O190 lies 2.2 Å from its own site in the clean stack.", "HSE06": 1.64, "r²SCAN": 1.58, "PBEsol": 1.52}, {"member": "a vacancy of O (built at O125), 1.5 Å into the amorphous HfO₂ from interface 2: O178, 4.1 Å from the defect's centre, with bonds to three Hf", "note": "With the defect in charge +2, 6 bonds beyond the defect's own atoms have formed or broken, so the changes include a rearrangement of the stack.", "r²SCAN": 0.7}, {"member": "a vacancy of O (built at O125), 1.5 Å into the amorphous HfO₂ from interface 2: O190, 2.0 Å from the defect's centre, with bonds to three Hf", "note": "With the defect in charge +2, 6 bonds beyond the defect's own atoms have formed or broken, so the changes include a rearrangement of the stack."}]}, {"quantity": "the change that the defect makes in an atom's O 1s binding energy, in eV, with the defect in charge 0", "methods_and_checks": ["XPS binding energies by ΔSCF in VASP 6.6.1, with plane waves to 420 eV and PAW potentials, in the screened hybrid HSE06, the meta-GGA r²SCAN and the GGA PBEsol, each self-consistent. A binding energy is the total energy with one core electron taken from one atom, less the ground state's, with the atoms held. The valence electrons relax about the hole. The hole is spherical and has no spin, and the other core electrons are frozen, so there are no multiplets, spin–orbit splittings, satellites or widths. The structures were relaxed beforehand in our DFT code's HSE06 with D3(BJ). The runs have the one k-point (¼, ¼, ¼). The electron leaves the cell, and the hole's periodic images are removed by this study's own solution of Komsa and Pasquarello's model, with the layers' calculated optical permittivities. That leaves a lone hole at its nearest interface, with the thick layer on each side going on for ever, and with any layer of under 8.5 Å between them as it is. No layer has free carriers. That model has 0.9 Å of vacuum on each side of the monolayer, which best fitted the calculated potential about holes in such stacks. The defect has the lowest form that a search found near its site, from starts that were built by rule or proposed by learned potentials. It's named as it was built, and its bonds show what it became. Only a few of the added and near atoms have a hole. Most near ones were picked for a bond to an added atom or for the largest change of their potential in our DFT code, so they aren't typical. Each charge has the spin that a search for lower electronic states found in our DFT code, and keeps it with the hole. Of the charges that stayed at the defect, those given are up to three that HSE06 has lowest as the Fermi level crosses the gap of monolayer WSe₂, with the one at its top, and the neutral one of a bare O vacancy. None under −4 was tried, and those over +4 only for some impurities and added protons. The defect's own images are removed by that model too, with static permittivities, and its cell is lined up with the clean stack at the far atoms. Each binding energy is calculated as a difference from the same line in a gas, and put on an absolute scale by the measured O 1s at 539.9 eV in H₂O (as given in Huang, J. Chem. Theory Comput., 20, 7990, 2024). A shift uses no measured value. The valence edge of monolayer WSe₂ is the lone sheet's, at the layer's middle in the clean stack, in each functional's own bands, and a crystal's includes spin–orbit coupling. Its distance from this cell's last filled level is our DFT code's, with r²SCAN's for PBEsol. A measurement from the Fermi level is higher by that level's height over the edge. Against measurements, this study's HSE06 values (r²SCAN's at metals) were off on average by 0.32 eV (28.4%) in 55 shifts of atoms at interfaces or defects (with the right sign in 50 of the 51 of 0.3 eV or more), 0.33 eV (12.1%) in 16 shifts between layers (with the right sign in 16 of the 16 of 0.3 eV or more) and 0.42 eV (42% of a typical shift of 1 eV) in 38 lines counted from another element's or from a metal's Fermi level. Our marks are 25% with nine right signs in ten for each of the first two groups, and 0.5 eV for the third. By those, the first misses. Without GeO₂'s values, whose miss led us to change Ge's PAW file, the first group was 0.29 eV (26.6%) off, and the first misses. 49 more measured values have no calculated one. A measured peak's assignment to a bonding is itself often inferred, and some were measured on another shell, as Ga's and Ge's 3d. Of the shifts in the first two groups, O's 12 were 0.50 eV (32.1%) off. As a test of the frozen core, HSE06's shifts between gas molecules were set against all-electron ΔSCF in PySCF: O 1s was, on average over 15 shifts, 0.02 eV (1%) off. Each value is one atom's, in one small model, and atoms of one bonding differ by a few tenths of an eV in a glass. The core is frozen but for the hole."], "members": [{"member": "a vacancy of O (built at O179), 6.4 Å into the amorphous HfO₂ from interface 2: O137, 5.1 Å from the defect's centre, with bonds to four Hf", "HSE06": -0.02, "r²SCAN": -0.03, "PBEsol": -0.03}, {"member": "a vacancy of O (built at O179), 6.4 Å into the amorphous HfO₂ from interface 2: O142, 3.1 Å from the defect's centre, with bonds to three Hf", "HSE06": -0.05, "r²SCAN": -0.04, "PBEsol": -0.03}, {"member": "a vacancy of O (built at O179), 6.4 Å into the amorphous HfO₂ from interface 2: O169, 2.6 Å from the defect's centre, with bonds to four Hf", "HSE06": -0.06, "r²SCAN": -0.06, "PBEsol": -0.04}, {"member": "a vacancy of O (built at O144), 4.2 Å into the amorphous HfO₂ from interface 2: O103, 2.4 Å from the defect's centre, with bonds to four Hf", "HSE06": 0.23, "r²SCAN": 0.24, "PBEsol": 0.24}, {"member": "a vacancy of O (built at O144), 4.2 Å into the amorphous HfO₂ from interface 2: O177, 2.5 Å from the defect's centre, with bonds to four Hf", "HSE06": 0.04, "r²SCAN": 0.04, "PBEsol": 0.06}, {"member": "a vacancy of O (built at O144), 4.2 Å into the amorphous HfO₂ from interface 2: O190, 3.3 Å from the defect's centre, with bonds to two Hf", "HSE06": -0.13, "r²SCAN": -0.13, "PBEsol": -0.12}, {"member": "a vacancy of O (built at O125), 1.5 Å into the amorphous HfO₂ from interface 2: O178, 3.9 Å from the defect's centre, with bonds to three Hf", "HSE06": -0.11, "r²SCAN": -0.11, "PBEsol": -0.09}, {"member": "a vacancy of O (built at O125), 1.5 Å into the amorphous HfO₂ from interface 2: O190, 2.1 Å from the defect's centre, with bonds to three Hf", "HSE06": 0.53, "r²SCAN": 0.53, "PBEsol": 0.56}], "agreement": {"margin": 0.1, "all methods": {"on_each_member's_sign": {"agree": 3, "disagree": 0, "too_close_to_tell": 5}, "on_each_pair's_order": {"agree": 15, "disagree": 0, "too_close_to_tell": 13}}, "r²SCAN against HSE06": {"on_each_member's_sign": {"agree": 4, "disagree": 0, "too_close_to_tell": 4}, "on_each_pair's_order": {"agree": 15, "disagree": 0, "too_close_to_tell": 13}, "mean_difference": 0.00125, "mean_absolute_difference_as_percent_of_the_mean_size": 2.6, "mean_absolute_difference_in_changes_between_members_as_percent_of_their_mean_size": 2.9}, "PBEsol against HSE06": {"on_each_member's_sign": {"agree": 3, "disagree": 0, "too_close_to_tell": 5}, "on_each_pair's_order": {"agree": 15, "disagree": 0, "too_close_to_tell": 13}, "mean_difference": 0.015, "mean_absolute_difference_as_percent_of_the_mean_size": 12.0, "mean_absolute_difference_in_changes_between_members_as_percent_of_their_mean_size": 5.4}}}]}